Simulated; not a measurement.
{"formula": "NaNiUSe3", "space_group": "Cmcm", "property": "Bader charges", "method": {"name": "r²SCAN, with Bader's analysis of the density", "program": "our DFT code", "known_error": "In our tests on over 100 crystals, our DFT code's and VASP's mean charges of an element differed by 0.01 e in the median, and by about 0.3 e at most, in perchlorates, where our DFT code's match a calculation with all the electrons."}, "notes": ["A Bader charge is not an oxidation state: in a salt it's usually smaller, and in an alloy it also counts how the atoms share the space.", "Our own script averages the atoms' charges, and gives any maximum of the density on a bond between two like atoms of a non-metal or metalloid to those atoms.", "Electrons between the atoms, as in an electride, count as an atom's unless the density has a maximum there.", "The values leave out spin–orbit coupling.", "The remaining notes are on the crystal's structure and ground state.", "A partly filled 5f shell has several states in r²SCAN, and a calculation can end in one that is up to 0.1 eV per atom above the lowest, with another gap and another ranking of the magnetic orders.", "The ground state's moments on uranium are the spins alone, without the orbital moments that spin–orbit coupling brings. The real moments on uranium, and their order, may be quite different, or they may vanish.", "r²SCAN puts the filled 5f levels of uranium too high and the empty ones too low, which can close a gap, and then makes its magnetic order unreliable.", "Without a U, r²SCAN can turn an insulating sulfide or selenide with moments into a metal, as r²SCAN did GaV₄S₈ in our tests, though most such metals had no gap in HSE06 either.", "r²SCAN can give a metal moments that are too large, or that the real one lacks, and can choose the wrong order."], "caution": "The crystal's structure or ground state is in some doubt; see the notes after the results.", "structure": {"cell": {"a": 3.974, "b": 13.5, "c": 10.624}, "sites": [["Na", "4c", 0, 0.2465, 0.25], ["Ni", "4c", 0, 0.5258, 0.25], ["U", "4a", 0, 0, 0], ["Se", "4c", 0, 0.9247, 0.25], ["Se", "8f", 0, 0.3632, 0.5749]], "relaxed_in": "r²SCAN", "starting_structure": "a calculated one from the Open Quantum Materials Database"}, "values": {"mean_charges_e": {"Na": 0.88, "Ni": 0.27, "U": 1.89, "Se": -1.01}, "mean_basin_volumes_Å3": {"Na": 10.3, "Ni": 14.1, "U": 20.1, "Se": 32.7}}, "ground_state": {"method": "r²SCAN", "program": "our DFT code", "energy_above_hull_meV_per_atom": 27, "magnetic_order": "ferrimagnetic", "kind_of_order_is_decided_in_this_method": false}, "notes_on_the_results": {"notes": ["The remaining notes are on the crystal's structure and ground state.", "The magnetic order is undecided, since the lowest states are too close to rank with confidence."]}, "run_times": {"this_property": ["Our DFT code, r²SCAN single point with Bader charges (12 atoms, 320 k-points, spin-polarised): 51 s on 16 vCPUs (AMD EPYC)."]}}